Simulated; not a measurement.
{"formula": "Zn3Sn2O7", "space_group": "Cmc2_1", "property": "surface energy and band edges", "of": {"face": "(1 1 0)", "termination": "O, with Zn at 0.64 Å beneath it as cut"}, "method": {"name": "r²SCAN on a slab, with HSE06 for the band edges that are marked so", "program": "dft", "known_error": "In our tests on ten faces, ionisation energies were on average 0.4 eV off in HSE06 and 0.8 in r²SCAN, and up to 1.1 and 1.7 too low (MgO), and seven faces' affinities 0.3 and 0.4 eV off on average, and up to 0.9 and 1.2; the surface energy is untested."}, "notes": ["The band edges are the crystal's own, and leave out the face's states in the gap.", "The cut isn't flat, but goes round some atoms.", "The cut breaks 7.7 Sn–O (2.07 Å) and 7.7 Zn–O (1.98 to 2.06 Å) bonds per nm², besides 7.7 Zn–O (2.77 Å) contacts, for the two new faces together.", "The slab is bare and stoichiometric. A learned potential (PET-OMat) chose its cut and starting positions, from which r²SCAN relaxed it, with its middle held. A reconstruction may have been missed.", "The values leave out spin–orbit coupling.", "The remaining notes are on the crystal's structure and ground state.", "The gap of an oxide of Zn, Cd, In or tetravalent Sn in r²SCAN is often half the real one."], "caution": "Some of these results are doubtful; see the notes after them.", "structure": {"cell": {"a": 18.785, "b": 5.327, "c": 5.312}, "sites": [["Zn", "4a", 0, 0.2465, 0], ["Zn", "8b", 0.2045, 0.2764, 0.0667], ["Sn", "8b", 0.1038, 0.2473, 0.5294], ["O", "4a", 0, 0.1204, 0.6242], ["O", "8b", 0.0745, 0.4185, 0.2014], ["O", "8b", 0.1358, 0.0826, 0.8558], ["O", "8b", 0.2056, 0.3692, 0.4386]], "relaxed_in": "r²SCAN", "starting_structure": "a calculated one from the Alexandria database", "slab": {"atoms": 72, "thickness_A": 15.4, "surface_cell": {"a": 5.31, "b": 9.76, "gamma": 90.0}}}, "values": {"surface_energy_J_per_m2": 1.51, "ionisation_energy_eV": 7.6, "electron_affinity_eV": 5.72, "ionisation_energy_hse06_eV": 8.44, "electron_affinity_hse06_eV": 5.45, "gap_at_face_eV": 1.16, "filled_surface_states_above_valence_top_eV": 0.72, "tensile_surface_stress_averaged_over_directions_N_per_m": 0.5, "outer_atoms_move_out_from_slab_middle_A": {"O": 0.09}}, "ground_state": {"method": "r²SCAN", "program": "dft", "energy_above_hull_meV_per_atom": 55, "magnetic_order": "none"}, "notes_on_the_results": {"notes": ["The surface stress isn't converged with thickness: a thinner slab gives 0.2 N/m."]}, "run_times": {"this_property": ["The learned potential PET-OMat, first guess at the structure, which DFT may not use (24 atoms): 8 s on 4 vCPUs (Intel Xeon).", "The learned potential PET-OMat, screening and relaxations of candidate slabs, 4 runs (at most 128 atoms): from 92 s (1 face) to 9.8 min (14 faces) on 16 vCPUs, summing to 17 min.", "r²SCAN relaxation in a fixed cell, 4 runs (cell with vacuum): from 21 s (48 atoms, 16 k-points, 4 steps) to 2.2 min (72 atoms, 16 k-points, 5 steps) on 16 vCPUs, summing to 3.6 min.", "r²SCAN single point, 8 runs: from 16 s (24 atoms, 48 k-points) to 7.0 min (24 atoms, 825 k-points) on 4 vCPUs, summing to 11 min.", "r²SCAN single point, 8 runs: from 41 s (72 atoms, 16 k-points, cell with vacuum) to 14 min (120 atoms, 55 k-points, cell with vacuum) on 16 vCPUs (Intel Xeon), summing to 25 min.", "r²SCAN single point with band energies, 2 runs (72 atoms, cell with vacuum): 50 s (16 k-points, bands at 28 k-points) and 1.8 min (12 k-points, bands at 18 k-points) on 16 vCPUs.", "r²SCAN single point with band energies, 2 runs (24 atoms, bands at 1 k-point): 19 s (32 k-points) and 26 s (36 k-points) on 4 vCPUs (Intel Xeon).", "HSE06 single point with band energies (24 atoms, 36 k-points, bands at 2 k-points): 47 s on 16 vCPUs (Intel Xeon).", "HSE06 single point, 2 runs (48 atoms, cell with vacuum): 58 s (9 k-points) and 3.4 min (6 k-points) on 16 vCPUs.", "Together these used 15 vCPU-hours.", "These runs were for 4 cuts of its faces together."]}}